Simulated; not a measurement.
{"formula": "Ti6GaN", "space_group": "R-3", "property": "electric field gradients and quadrupole couplings", "method": {"name": "r²SCAN", "program": "dft", "known_error": "In our tests on 74 crystals, none a known magnet or with a U, 83 quadrupole couplings lay typically 10% from the measured ones, but small ones can be far off, and in four salts with nearly degenerate d orbitals Fe's Mössbauer splittings were mostly 1.6 to 3 times too large."}, "notes": ["The gradients are for atoms at rest. Vzz is the tensor's principal value of largest size. A coupling is the size of eQVzz/h, for the isotope's tabulated quadrupole moment Q (Stone, IAEA, INDC(NDS)-0833, 2021).", "The gradients are those of the magnetic state, whose order, uneven filling of the orbitals or slight distortion can give a site a gradient or an asymmetry that the structure's symmetry forbids. Where it makes a site's atoms differ, the largest is given. An NQR line leaves out the hyperfine field of that order, which would split it."], "caution": "Some of these results are doubtful; see the notes after them.", "structure": {"cell": {"a": 7.777, "c": 6.963}, "sites": [["Ti", "18f", 0.0837, 0.2527, 0.6596], ["Ga", "3a", 0, 0, 0], ["N", "3b", 0, 0, 0.5]], "relaxed_in": "r²SCAN", "starting_structure": "a calculated one from the Alexandria database"}, "values": {"sites": {"Ti": {"Vzz_1e21_V_per_m2": -3.86, "asymmetry": 0.55, "isotope": "49Ti", "quadrupole_coupling_size_MHz": 23.1, "highest_NQR_line_MHz": 4.79}, "Ga": {"Vzz_1e21_V_per_m2": 3.14, "asymmetry": 0.0, "Vzz_axis": "along c", "isotope": "69Ga", "quadrupole_coupling_size_MHz": 13.0, "highest_NQR_line_MHz": 6.5}, "N": {"Vzz_1e21_V_per_m2": 0.51, "asymmetry": 0.0, "isotope": "14N", "quadrupole_coupling_size_MHz": 0.254, "highest_NQR_line_MHz": 0.19}}}, "ground_state": {"method": "r²SCAN", "program": "dft", "energy_above_hull_meV_per_atom": 66, "magnetic_order": "antiferromagnetic", "kind_of_order_is_decided_in_this_method": false}, "notes_on_the_results": {"notes": ["By Löwdin's projections, Ga's p orbital along the axis of Vzz holds 0.98 electrons, and the two across it 1.02 each on average. These counts move charge from anions to cations, so they compare only between sites with like neighbours, and to about 0.03 electron. In our tests an imbalance of under 0.2 electron followed the gradient poorly.", "At Ti and N, a coarser mesh of k-points may change the gradient by up to a quarter, or by 0.04 × 10²¹ V/m² where it is small.", "The remaining notes are on the crystal's structure and ground state.", "The magnetic order is undecided, since the lowest states are too close to rank with confidence. DFT often gives a metal weak moments that the real one lacks, so this one's may not be real."]}, "run_times": {"this_property": ["r²SCAN single point with electric field gradients, 2 runs (16 atoms, spin-polarised): 30 s (400 k-points) and 52 s (704 k-points) on 16 vCPUs (AMD EPYC).", "r²SCAN single point (16 atoms, 400 k-points, spin-polarised): 34 s on 16 vCPUs (AMD EPYC).", "Together these used 31 vCPU-minutes."]}}